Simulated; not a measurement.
{"formula": "BiAlF6", "space_group": "R-3", "property": "surface energy and band edges", "of": {"face": "(0 1 -1 2)", "termination": "F, with 2 F at 1.12 Å beneath it as cut"}, "method": {"name": "r²SCAN on a slab, with HSE06 for the band edges that are marked so", "program": "dft", "known_error": "In our tests on ten faces, ionisation energies were on average 0.4 eV off in HSE06 and 0.8 in r²SCAN, and up to 1.1 and 1.7 too low (MgO), and seven faces' affinities 0.3 and 0.4 eV off on average, and up to 0.9 and 1.2; the surface energy is untested."}, "notes": ["The band edges are the crystal's own, and leave out the face's states in the gap.", "The cut breaks 6.9 Bi–F (2.28 Å) bonds per nm², for the two new faces together.", "The slab is bare and stoichiometric. A learned potential (PET-OMat) chose its cut and starting positions, from which r²SCAN relaxed it, with its middle held. A reconstruction may have been missed.", "The remaining notes are on the crystal's structure and ground state.", "Without spin–orbit coupling, the gap in r²SCAN of a compound of Pb, Bi or Po can be far wider than the real one, as it is in PbTe and Bi₂Te₃.", "With spin–orbit coupling a gap in r²SCAN is usually too narrow, so it needn't be nearer the real one than the gap without."], "caution": "Some of these results are doubtful; see the notes after them.", "values": {"surface_energy_J_per_m2": 0.43, "ionisation_energy_eV": 8.92, "electron_affinity_eV": 2.82, "ionisation_energy_hse06_eV": 9.59, "electron_affinity_hse06_eV": 2.52, "gap_at_face_eV": 5.58, "empty_surface_states_below_conduction_bottom_eV": 0.52, "tensile_surface_stress_averaged_over_directions_N_per_m": 1.3, "outer_atoms_move_out_from_slab_middle_A": {"F": -0.41}}, "structure": {"cell": {"a": 5.199, "c": 14.19}, "sites": [["Bi", "3a", 0, 0, 0], ["Al", "3b", 0, 0, 0.5], ["F", "18f", 0.0044, 0.2856, 0.5739]], "relaxed_in": "r²SCAN", "starting_structure": "a calculated one from the Alexandria database", "slab": {"atoms": 40, "thickness_A": 19.0, "surface_cell": {"a": 5.2, "b": 5.6, "gamma": 90.0}}}, "ground_state": {"method": "r²SCAN", "program": "dft", "energy_above_hull_meV_per_atom": 52, "magnetic_order": "none"}, "notes_on_the_results": {"notes": ["The gap is wider than any in our tests, so the band edges may be off by more than in those.", "The surface stress isn't converged with thickness: a thinner slab gives 0.9 N/m.", "The values leave out spin–orbit coupling, which takes the crystal's gap from 6.10 to 5.07 eV, and can move both band edges."]}, "run_times": {"this_property": ["The learned potential PET-OMat, first guess at the structure, which DFT may not use (8 atoms): 9 s on 4 vCPUs (Intel Xeon).", "The learned potential PET-OMat, screening and relaxations of candidate slabs, 3 runs (at most 128 atoms): from 1.7 min (1 face) to 15 min (14 faces) on 16 vCPUs, summing to 18 min.", "r²SCAN relaxation in a fixed cell, 6 runs (cell with vacuum): from 12 s (24 atoms, 12 k-points, 6 steps) to 29 s (32 atoms, 9 k-points, 14 steps) on 16 vCPUs (AMD EPYC), summing to 2.0 min.", "r²SCAN single point, 6 runs: from 7 s (8 atoms, 112 k-points) to 21 s (32 atoms, 6 k-points, cell with vacuum) on 4 vCPUs, summing to 72 s.", "r²SCAN single point, 5 runs (cell with vacuum): from 11 s (32 atoms, 12 k-points) to 15 s (48 atoms, 12 k-points) on 16 vCPUs (AMD EPYC), summing to 64 s.", "r²SCAN single point with band energies, 2 runs (cell with vacuum): 23 s (40 atoms, 16 k-points, bands at 38 k-points) and 32 s (48 atoms, 12 k-points, bands at 29 k-points) on 16 vCPUs (AMD EPYC).", "r²SCAN single point with band energies (8 atoms, 4×4×4 k-mesh, bands at 1 k-point): 4 s on 4 vCPUs (Intel Xeon).", "HSE06 single point (8 atoms, 4×4×4 k-mesh): 9 s on 16 vCPUs (AMD EPYC).", "HSE06 single point, 2 runs (cell with vacuum): 23 s (24 atoms, 9 k-points) and 23 s (32 atoms, 6 k-points) on 16 vCPUs (AMD EPYC).", "Together these used 6.3 vCPU-hours.", "These runs were for 4 cuts of its faces together."]}}